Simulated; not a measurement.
{"formula": "Ta6W5Fe", "space_group": "Immm", "property": "relaxed structure and formation energy", "method": {"name": "r²SCAN", "program": "dft", "known_error": "On magnetic metals in our tests, it missed measured formation enthalpies by 0.08 eV per atom and volumes by 2% on average. Its competing phases and elements may have used any of our builds. Put on one zero, their energies agreed within 0.13 meV per atom in nine of ten, but about one magnetic run in fifty ended in another state."}, "notes": ["A learned potential took the relaxation's first steps, and DFT finished it. No distortion of lower symmetry was looked for, except any that an order of spins or orbitals brings, so the crystal may be unstable against one.", "The values with spin–orbit coupling rest on a further run, with no atom moved and the spins started along c. All the others leave it out.", "The hull is built from a list of measured and predicted phases of these elements, in the same method. Most of those were relaxed by a learned potential and then loosely by DFT, which in a few left the potential's cell as it was.", "In our tests the cohesive energies of 22 transition metals missed by 0.4 eV per atom on average, and a compound carries its elements' errors in proportion.", "The states at the Fermi level are averaged over about 0.1 eV.", "A label such as Ta1 counts that element's sites, in the structure's order.", "The formation energy is relative to bcc Ta, bcc W and ferromagnetic bcc Fe.", "Our list of phases has no other structure of this formula, so none was compared.", "r²SCAN puts the magnetic metals Cr, Fe and Co too low in energy beside many of their compounds, so one that has been made can seem unstable, most of all where that element is among its competing phases. In our tests, the formation energies of CoSb, Co₂P, Zr₂Co, HfCo₂, FeGe, FeSi and Cr₃Si lay about 0.1 to 0.2 eV per atom above measured ones, but those of Pt's alloys with Cr or Fe (CrPt₃, FePt, FePt₃ and Fe₃Pt) lay about as far below.", "r²SCAN can give a metal moments that are too large, or that the real one lacks, and can choose the wrong order."], "values": {"formation_energy_eV_per_atom": -0.066, "energy_above_hull_meV_per_atom": 39, "cohesive_energy_eV_per_atom": 7.75, "band_gap_eV": 0.0, "states_at_fermi_level_per_eV_per_atom": 0.53, "unenhanced_sommerfeld_coefficient_mJ_per_K2_per_mol_of_atoms": 1.24, "density_g_per_cm3": 17.34, "volume_Å3_per_atom": 16.44, "magnetic_order": "antiferromagnetic", "kind_of_order_is_decided_in_this_method": true, "net_moment_μB_per_formula_unit": 0.0, "formation_energy_with_spin_orbit_eV_per_atom": -0.065, "band_gap_with_spin_orbit_eV": 0.0, "states_at_fermi_level_with_spin_orbit_per_eV_per_atom": 0.5, "dimensions_of_bonding": 3, "is_polar": false, "nearest_neighbours_Å": {"Ta–Fe": 2.75, "Ta–W": 2.76}, "neighbours": {"Ta1": "6 W (2 at 2.76, 2 at 2.78 and 2 at 2.79 Å), 2 Fe at 2.76 Å and 6 Ta (1 at 3.16, 4 at 3.19 and 1 at 3.24 Å)", "Ta2": "1 Fe at 2.75 Å, 7 W at 2.76 to 2.80 Å and 6 Ta at 3.18 to 3.23 Å", "W1": "8 Ta (4 at 2.76 and 4 at 2.79 Å), 4 W at 3.20 Å and 2 Fe at 3.20 Å", "W2": "8 Ta (6 at 2.78 and 2 at 2.79 Å) and 6 W (4 at 3.20 and 2 at 3.21 Å)", "W3": "8 Ta (2 at 2.76, 4 at 2.77 and 2 at 2.80 Å), 2 Fe at 3.20 Å and 4 W (2 at 3.20 and 2 at 3.21 Å)", "Fe": "8 Ta (4 at 2.75 and 4 at 2.76 Å) and 6 W at 3.20 Å"}, "lowest_mixture_of_other_formulas": [{"formula": "TaW", "space_group": "Imma", "share_of_atoms": 0.694, "formation_energy_eV_per_atom": -0.107, "structure_is_from": "OQMD"}, {"formula": "Ta7Fe6", "space_group": "R-3m", "share_of_atoms": 0.181, "formation_energy_eV_per_atom": -0.089, "structure_is_from": "the Materials Project"}, {"formula": "Ta4W5", "space_group": "P-3m1", "share_of_atoms": 0.125, "formation_energy_eV_per_atom": -0.113, "structure_is_by_analogy": true}], "energy_above_that_mixture_meV_per_atom": 39}, "structure": {"cell": {"a": 4.533, "b": 6.407, "c": 13.587}, "sites": [["Ta", "4g", 0, 0.253, 0], ["Ta", "8l", 0, 0.2484, 0.3349], ["W", "2b", 0, 0.5, 0.5], ["W", "4i", 0, 0, 0.1662], ["W", "4j", 0.5, 0, 0.3339], ["Fe", "2c", 0.5, 0.5, 0]], "relaxed_in": "r²SCAN", "before_relaxation": {"source": "a calculated one from the Alexandria database", "space_group": "Immm", "cell": {"a": 4.547, "b": 6.439, "c": 13.67}, "sites": [["Ta", "4g", 0, 0.254, 0], ["Ta", "8l", 0, 0.2481, 0.3351], ["W", "2b", 0, 0.5, 0.5], ["W", "4i", 0, 0, 0.166], ["W", "4j", 0.5, 0, 0.3338], ["Fe", "2c", 0.5, 0.5, 0]]}}, "notes_on_the_results": {"notes": ["The relaxed crystal is itself among the listed phases, one from Alexandria."]}, "run_times": {"relaxation_and_ground_state": ["The learned potential PET-OMat, first guess at the structure, which DFT may not use (12 atoms): 10 s on 4 vCPUs (AMD EPYC).", "r²SCAN single point, 5 runs (12 atoms): from 12 s (160 k-points, light settings) to 24 s (192 k-points, spin-polarised, light settings) on 4 vCPUs (AMD EPYC), summing to 94 s.", "r²SCAN single point, 14 runs (spin-polarised): from 8 s (12 atoms, 240 k-points, light settings) to 1.8 min (24 atoms, 240 k-points) on 16 vCPUs, summing to 7.5 min.", "r²SCAN relaxation, 8 runs (spin-polarised): from 20 s (12 atoms, 192 k-points, 5 steps) to 1.8 min (24 atoms, 240 k-points, 4 steps) on 16 vCPUs (AMD EPYC), summing to 7.5 min.", "r²SCAN single point with band energies (24 atoms, 240 k-points, bands at 175 k-points, spin-polarised): 3.1 min on 16 vCPUs (AMD EPYC).", "r²SCAN single point with density of states (24 atoms, 50 k-points, 400-point k-mesh for the density of states, spin-polarised): 65 s on 16 vCPUs (AMD EPYC).", "r²SCAN+SOC single point with density of states (24 atoms, 50 k-points, 400-point k-mesh for the density of states): 4.5 min on 16 vCPUs (AMD EPYC).", "Together these used 6.4 vCPU-hours."]}}